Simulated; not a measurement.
{"formula": "ZnGeAs2", "space_group": "I-42d", "property": "the elastic constants, and the bulk, shear and Young's moduli", "method": {"name": "small strains, starting from the crystal as relaxed in r²SCAN+D4", "program": "our DFT code", "run_in": "r²SCAN+D4", "as_run": ["Our DFT code strained the relaxed crystal, in r²SCAN+D4."], "in_general": "The cell is strained slightly along each independent direction, its atoms are relaxed, and the elastic constants are read from the stresses, in the ground state's own method and magnetic order. The moduli are Hill's means for a dense polycrystal at 0 K. They say how a perfect crystal gives at first, and nothing of when it yields or breaks. Our DFT code, VASP or ABINIT gives the forces and stresses, and our own scripts fit the constants to them. Outside our DFT code they also relax the atoms, and they correct VASP's stress for its cutoff."}, "notes": ["Our DFT code strained the relaxed crystal, in r²SCAN+D4."], "values": {"bulk_modulus_in_GPa": 72, "shear_modulus_in_GPa": 45, "Young's_modulus_in_GPa": 111}, "structure": {"cell": {"a": 5.652, "c": 11.156}, "sites": [["Zn", "4a", 0, 0, 0], ["Ge", "4b", 0, 0, 0.5], ["As", "8d", 0.2508, 0.25, 0.125]], "relaxed_in": "r²SCAN+D4", "starting_structure": "a measured one from the Crystallography Open Database"}, "notes_on_the_results": {"notes": ["Elastic constants in GPa (atoms relaxed under strains of about 1%, x along a and y in the plane of a and b): C₁₁ = 113, C₁₂ = 51.1, C₁₃ = 52.1, C₃₃ = 112, C₄₄ = 58.1, C₆₆ = 56.9.", "A polycrystal, by Hill's mean: bulk modulus 72.0 GPa, shear modulus 44.6 GPa, Young's modulus 111 GPa, Poisson's ratio 0.24.", "A scan of these strained cells with the program dftd4 found no sharp step in D4."]}, "run_times": {"this_calculation": ["Our DFT code, r²SCAN+D4 relaxation in a fixed cell for the elastic constants, 5 runs (8 atoms, 288 k-points): from 12 s (2 steps) to 3.4 min (5 steps) on 16 vCPUs, summing to 6.4 min.", "dftd4, D4 dispersion coefficients under strain (8 atoms): 1 s on 4 vCPUs (AMD EPYC).", "Together these used 1.7 vCPU-hours."]}}